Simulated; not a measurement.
{"series": "Crystals of Si and W", "what_changes": "the composition, and with it the structure", "about": "These values are gathered from the members' own records, and the series may have further members that aren't given here. A pair of members is compared in the methods that have both. The methods disagree on it if two put it in opposite orders, each by more than any stated margin, and it's otherwise too close to tell if one is within that margin. Signs are counted likewise. A percentage is null where the mean size is within the margin. Agreement between methods doesn't show that they're right.", "quantities": [{"quantity": "the static energy of formation from the elements, in eV an atom", "methods_and_checks": ["Plane-wave PAW DFT, with no Hubbard U or spin–orbit coupling. rev-vdW-DF2 made the structures, and the other functionals are single points on those. Each energy had a search for lower electronic states, and is extrapolated to no smearing. optB88-vdW is close kin to rev-vdW-DF2, so their agreement shows little, and RPBE has no dispersion, which leaves layered and molecular crystals strained or unbound. Against 26 measured enthalpies of formation of silicides and aluminides, the mean absolute error was 0.032 eV an atom (5.9% of the mean size) in rev-vdW-DF2, 0.046 (8.6%) in r²SCAN+rVV10, 0.049 (9.1%) in optB88-vdW and 0.026 (4.8%) in RPBE. In rev-vdW-DF2, 226 differences between them of over 0.1 eV an atom (0.29 on average) were 15% off, and 100% had the right sign. So rev-vdW-DF2 met our pass mark (0.07 eV an atom and 15%, with differences under 50% off and 85% right in sign). Other solids weren't checked."], "members": [{"member": "WSi2 in I4/mmm (139)", "rev-vdW-DF2": -0.294, "r²SCAN+rVV10": -0.331, "optB88-vdW": -0.18, "RPBE": -0.307}, {"member": "W5Si3 in I4/mcm (140)", "rev-vdW-DF2": -0.136, "r²SCAN+rVV10": -0.166, "optB88-vdW": -0.069, "RPBE": -0.147}], "agreement": {"margin": 0.01, "all methods": {"on_each_member's_sign": {"agree": 2, "disagree": 0}, "on_each_pair's_order": {"agree": 1, "disagree": 0}}, "r²SCAN+rVV10 against rev-vdW-DF2": {"on_each_member's_sign": {"agree": 2, "disagree": 0}, "on_each_pair's_order": {"agree": 1, "disagree": 0}, "mean_difference": -0.0335, "mean_absolute_difference_as_percent_of_the_mean_size": 15.6, "mean_absolute_difference_in_changes_between_members_as_percent_of_their_mean_size": 4.4}, "optB88-vdW against rev-vdW-DF2": {"on_each_member's_sign": {"agree": 2, "disagree": 0}, "on_each_pair's_order": {"agree": 1, "disagree": 0}, "mean_difference": 0.0905, "mean_absolute_difference_as_percent_of_the_mean_size": 42.1, "mean_absolute_difference_in_changes_between_members_as_percent_of_their_mean_size": 29.7}, "RPBE against rev-vdW-DF2": {"on_each_member's_sign": {"agree": 2, "disagree": 0}, "on_each_pair's_order": {"agree": 1, "disagree": 0}, "mean_difference": -0.012, "mean_absolute_difference_as_percent_of_the_mean_size": 5.6, "mean_absolute_difference_in_changes_between_members_as_percent_of_their_mean_size": 1.3}}}]}